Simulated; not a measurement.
{"formula": "SnMo(PO4)2", "space_group": "C2/m", "property": "magnetic ground state among collinear orders", "method": {"name": "r²SCAN+U (U = 2.7 eV on Mo)", "program": "dft", "known_error": "On oxides and halides with a U in our tests, it told rightly whether a magnet has a net moment or is an antiferromagnet in 158 of 184, missed measured ordered moments by 0.3 μB on average, and gave an order to 10 of 11 that really have none. Its competing phases and elements may have used one too. Put on one zero, their energies agreed within 0.13 meV per atom in nine of ten, but about one magnetic run in fifty ended in another state."}, "notes": ["The moments are spins alone, and a site's is that within a sphere whose radius is about 0.4 of its atom's shortest bond. That holds only a third to three quarters of a 4d or 5d ion's spin.", "The values with spin–orbit coupling rest on a further run, with no atom moved and the spins started along c. All the others leave it out.", "The gap in r²SCAN+U may be too narrow, but a U on Mo or W can also open a gap in a crystal that is really a metal."], "caution": "Some of these results are doubtful; see the notes after them.", "values": {"magnetic_order": "antiferromagnetic", "kind_of_order_is_decided_in_this_method": true, "net_moment_μB_per_formula_unit": 0.0, "site_moments_μB": {"Mo": [1.1, -1.1]}, "with_spin_orbit": {"sizes_of_spin_moments_μB": {"Mo": 1.09}}, "without_it_on_the_same_k_points": {"sizes_of_spin_moments_μB": {"Mo": 1.1}}, "list_of_orders": [{"order": "the ground state's order (spins opposed in half of the Mo–Mo pairs at 4.83 Å and all at 7.43 Å)", "energy_meV_per_magnetic_atom": -7.7}, {"order": "spins opposed in half of the Mo–Mo pairs at 4.83 Å and none at 7.43 Å", "energy_meV_per_magnetic_atom": -6.5}, {"order": "spins opposed in all of the Mo–Mo pairs at 4.83 Å and all at 7.43 Å", "energy_meV_per_magnetic_atom": -3.0}, {"order": "spins opposed in all of the Mo–Mo pairs at 4.83 Å and none at 7.43 Å", "energy_meV_per_magnetic_atom": -1.3}, {"order": "parallel spins", "energy_meV_per_magnetic_atom": 0}]}, "structure": {"cell": {"a": 8.051, "b": 5.332, "c": 7.435, "beta": 92.46}, "sites": [["Sn", "2a", 0, 0, 0], ["Mo", "2c", 0, 0, 0.5], ["P", "4i", 0.3646, 0, 0.7215], ["O", "4i", 0.2396, 0, 0.5574], ["O", "4i", 0.2905, 0, 0.9039], ["O", "8j", 0.0264, 0.2616, 0.2984]], "relaxed_in": "r²SCAN+U (U = 2.7 eV on Mo)", "starting_structure": "a calculated one from the Alexandria database"}, "ground_state": {"method": "r²SCAN+U", "program": "dft", "energy_above_hull_meV_per_atom": 92}, "notes_on_the_results": {"notes": ["By their coarse meshes of k-points, the list's energies can be several meV off.", "Spins are opposed in half of the Mo–Mo pairs at 4.83 Å and in all at 5.33 Å. The spins form alternating (1 1 −1) layers, 3.9 Å apart.", "This is the lowest state found from seven collinear starts. The list's distances and energies, per Mo, are from rougher runs with fewer k-points, on the structure relaxed from parallel spins. With the full k-points, and relaxed only where that promised a gain, this state lies 7.7 meV per Mo below parallel spins. Relaxing this order promised next to no gain, so its structure is the one to which the parallel start relaxed. The list leaves out further states, from −1.3 up.", "The electrons with a U may settle in several states, and this is the lowest that a search found in this cell."]}}